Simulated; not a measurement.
{"formula": "Zr10C9", "space_group": "C2/c", "property": "Bader charges", "method": {"name": "r²SCAN, with Bader's analysis of the density", "program": "our DFT code", "known_error": "In our tests on over 100 crystals, our DFT code's and VASP's mean charges of an element differed by 0.01 e in the median, and by about 0.3 e at most, in perchlorates, where our DFT code's match a calculation with all the electrons."}, "notes": ["Sites are numbered by element in the order of the structure's list, and are given only where an element's atoms differ by 0.05 e or more.", "A Bader charge is not an oxidation state: in a salt it's usually smaller, and in an alloy it also counts how the atoms share the space.", "Our own script averages the atoms' charges, and gives any maximum of the density on a bond between two like atoms of a non-metal or metalloid to those atoms.", "Electrons between the atoms, as in an electride, count as an atom's unless the density has a maximum there."], "values": {"mean_charges_e": {"Zr": 1.86, "C": -2.07}, "charges_of_unlike_sites_e": {"Zr1": 1.82, "Zr2": 1.73, "Zr3": 1.99, "Zr4": 1.79, "Zr5": 1.98}, "mean_basin_volumes_Å3": {"Zr": 12.8, "C": 14.9}}, "structure": {"cell": {"a": 16.32, "b": 6.682, "c": 11.053, "beta": 119.47}, "sites": [["Zr", "8f", 0.0521, 0.1344, 0.1447], ["Zr", "8f", 0.0526, 0.3842, 0.6485], ["Zr", "8f", 0.149, 0.3722, 0.4474], ["Zr", "8f", 0.156, 0.1229, 0.9563], ["Zr", "8f", 0.2477, 0.1245, 0.7497], ["C", "4e", 0, 0.3764, 0.25], ["C", "8f", 0.098, 0.3737, 0.0512], ["C", "8f", 0.0994, 0.1241, 0.5503], ["C", "8f", 0.1985, 0.1224, 0.35], ["C", "8f", 0.2012, 0.3736, 0.8524]], "relaxed_in": "r²SCAN", "starting_structure": "a calculated one from the Materials Project"}, "ground_state": {"method": "r²SCAN", "program": "our DFT code", "energy_above_hull_meV_per_atom": 0, "magnetic_order": "none"}, "run_times": {"this_property": ["Our DFT code, r²SCAN single point with Bader charges (38 atoms, 192 k-points): 44 s on 16 vCPUs (AMD EPYC)."]}}